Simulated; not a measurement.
{"formula": "Gd2Hf2O5S2", "space_group": "I4/mmm", "property": "magnetic ordering temperature, exchange couplings and magnons", "method": {"name": "r²SCAN fit to collinear orders' energies, with a classical Monte Carlo", "program": "The DFT code and UppASD 6.0.2", "known_error": "Our tests had too few crystals with such spins to give its error."}, "notes": ["These values belong to the calculated collinear order, which may well not be the real one, and another order would have others.", "The couplings are from the energies of collinear orders, with the relaxed crystal held. 11 runs were made, in cells of up to 22 atoms. The k-meshes have 32 to 49 points.", "The model leaves out anisotropy, which can hold a collinear order against a small gain.", "The Curie–Weiss temperature is much rougher than an ordering temperature, and can have the wrong sign where couplings compete.", "A coupling's neighbours are the number of such pairs that an atom of its first site has, on average.", "With the same couplings, quantum spins S would have mean-field and Curie–Weiss temperatures (S + 1)/S times as large as these classical ones.", "The model leaves out the spins' dipolar energy, which matters where they order at a few kelvin.", "The values leave out spin–orbit coupling.", "The remaining notes are on the crystal's structure and ground state.", "The gap in r²SCAN is typically 20 to 30% too narrow, by our tests.", "r²SCAN can choose the wrong magnetic order, or give one to a crystal that really has none."], "caution": "Some of these results are doubtful; see the notes after them.", "structure": {"cell": {"a": 3.935, "c": 23.741}, "sites": [["Gd", "4e", 0, 0, 0.3282], ["Hf", "4e", 0, 0, 0.0817], ["O", "2a", 0, 0, 0], ["O", "8g", 0, 0.5, 0.106], ["S", "4e", 0, 0, 0.2066]], "relaxed_in": "r²SCAN", "starting_structure": "a calculated one, made by putting other elements into a structure from the Materials Project or the Crystallography Open Database and relaxing it with the learned potential PET-OMat"}, "values": {"neel_temperature_K": null, "mean_field_temperature_K": null, "curie_weiss_temperature_K": -6.4, "model_keeps_the_order": false, "magnon_bandwidth_meV": null, "mean_spins_with_what_they_induce_μB": {"Gd": 7.0}, "chief_couplings": [{"pair": "Gd–Gd", "distance_Å": 3.94, "neighbours": 4, "spins": "half opposed", "J_meV": -0.3}, {"pair": "Gd–Gd", "distance_Å": 4.64, "neighbours": 4, "spins": "half opposed", "J_meV": 0.28}, {"pair": "Gd–Gd", "distance_Å": 5.56, "neighbours": 4, "spins": "opposed", "J_meV": -0.39}]}, "ground_state": {"method": "r²SCAN", "program": "dft", "energy_above_hull_meV_per_atom": 8, "magnetic_order": "antiferromagnetic"}, "notes_on_the_results": {"notes": ["They are fitted to E = −Σ J e·e over pairs of unit vectors, so a positive J favours parallel spins. There are 4 couplings, out to 8.2 Å, which take in those of longer bonds. Of the couplings, 1 is too small to tell from none, and taken as none. The fit has no separate term for 2 bonds within that reach, the shortest at 7.25 Å, so their couplings are either missing or taken in by others. The model lacks a coupling between spins two steps apart along a row of neighbours, at 7.9 Å, which no order in a merely doubled cell can show. The fit misses the energies by 0.01 meV per spin, where those energies span 2.7 meV per spin.", "All of one atom's couplings add up to: Gd +1.57 meV. In such a sum each counts as positive where it favours this order. In the model, parallel spins lie 1.6 meV per spin above this order, with the structure held.", "Cooled in UppASD, the model ends in a spiral or canted state, 0.04 meV per spin below this order. That gain is 4.3% of the cooled state's energy. In that state the Gd–Gd pairs at 4.64 Å that are opposed in this order have a mean cosine of +0.13, and the Gd–Gd pairs at 4.64 Å that are parallel in this order have a mean cosine of +0.13.", "In a classical Monte Carlo (UppASD) the cooled state orders at 2.7 K, against 6.3 K in mean field. Since that state isn't the collinear order that was calculated, neither of its temperatures is given as a value. In one direction its order has next to no stiffness, since its layers or chains are hardly coupled or since couplings cancel, and a lone layer or chain of such spins never quite orders. So the Monte Carlo's figure is only an estimate: the temperature at which the order spreads across the finite sample that was simulated, or across one of its layers. Whether and where the real crystal orders would depend on its anisotropy and on quantum fluctuations, which are left out."]}, "run_times": {"this_property": ["r²SCAN single point, 3 runs (22 atoms, 36 k-points, spin-polarised): 5 to 24 s each on 16 vCPUs, summing to 48 s.", "r²SCAN single point, 8 runs (spin-polarised): from 10 s (11 atoms, 49 k-points) to 38 s (22 atoms, 32 k-points) on 4 vCPUs (Intel Xeon), summing to 3.7 min.", "UppASD, classical Heisenberg Monte Carlo temperature scan with the model's ground state (4 spins and 24 couplings per cell, supercells of some thousands of spins): 45 s on 16 vCPUs (AMD EPYC).", "Together these used 40 vCPU-minutes."]}}